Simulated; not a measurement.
{"formula": "Y2Zn2InAl", "space_group": "Cm", "property": "Bader charges", "method": {"name": "r²SCAN, with Bader's analysis of the density", "program": "our DFT code", "known_error": "In our tests on over 100 crystals, our DFT code's and VASP's mean charges of an element differed by 0.01 e in the median, and by about 0.3 e at most, in perchlorates, where our DFT code's match a calculation with all the electrons."}, "notes": ["Sites are numbered by element in the order of the structure's list, and are given only where an element's atoms differ by 0.05 e or more.", "A Bader charge is not an oxidation state: in a salt it's usually smaller, and in an alloy it also counts how the atoms share the space.", "Our own script averages the atoms' charges, and gives any maximum of the density on a bond between two like atoms of a non-metal or metalloid to those atoms.", "Electrons between the atoms, as in an electride, count as an atom's unless the density has a maximum there."], "caution": "The crystal's structure or ground state is in some doubt; see the notes after the results.", "values": {"mean_charges_e": {"Y": 1.55, "Zn": -1.06, "In": -0.95, "Al": -0.03}, "charges_of_unlike_sites_e": {"Zn1": -1.18, "Zn2": -0.94}, "mean_basin_volumes_Å3": {"Y": 17.0, "Zn": 23.5, "In": 28.4, "Al": 20.2}}, "structure": {"cell": {"a": 10.656, "b": 4.533, "c": 7.224, "beta": 132.02}, "sites": [["Y", "2a", 0, 0, 0], ["Y", "2a", 0.0109, 0, 0.5123], ["Zn", "2a", 0.3282, 0, 0.0512], ["Zn", "2a", 0.3484, 0, 0.6313], ["In", "2a", 0.6721, 0, 0.4023], ["Al", "2a", 0.6758, 0, 0.9456]], "relaxed_in": "r²SCAN", "starting_structure": "a calculated one from the Open Quantum Materials Database"}, "ground_state": {"method": "r²SCAN", "program": "our DFT code", "energy_above_hull_meV_per_atom": 30, "magnetic_order": "ferromagnetic", "kind_of_order_is_decided_in_this_method": false}, "notes_on_the_results": {"notes": ["The remaining notes are on the crystal's structure and ground state.", "DFT often gives a metal weak moments that the real one lacks, so this one's may not be real."]}, "run_times": {"this_property": ["Our DFT code, r²SCAN single point with Bader charges (6 atoms, 756 k-points, spin-polarised): 50 s on 16 vCPUs (AMD EPYC)."]}}